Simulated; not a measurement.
{"formula": "Ba2Pd6AgSb", "space_group": "C2/m", "property": "optical response and colour of a metal", "method": {"name": "r²SCAN", "program": "dft", "known_error": "In our tests on 21 metals, its reflectance near 633 nm missed the measured one by 4 percentage points in the median, but by 19 to 28 in copper, TiN and AuAl₂, and in an earlier test by 38 in VN."}, "notes": ["The spectrum is that of independent particles, without local fields or spin–orbit coupling. The free electrons' damping isn't calculated, but taken as 0.1 eV. The transitions between bands are smeared by 0.1 eV, and their lifetimes, which would smooth peaks and dips, are left out.", "A reflectance is a flat surface's at normal incidence, and the colour is that of its mirror reflection in daylight. They and ε are means over polarisations. The film is free-standing and has that mean ε, and the sunlight is AM1.5G. The sphere is far smaller than the wavelength, and a value for a range is a mean over photon energy.", "The lowest plasmon is taken as the first energy at which ε₁ rises through zero with an ε₂ under 2, or under 5 if that zero is sharp."], "structure": {"cell": {"a": 12.656, "b": 5.62, "c": 8.962, "beta": 132.97}, "sites": [["Ba", "4i", 0.2642, 0, 0.805], ["Pd", "4i", 0.2481, 0, 0.4043], ["Pd", "8j", 0.0153, 0.2403, 0.2775], ["Ag", "2a", 0, 0, 0], ["Sb", "2d", 0, 0.5, 0.5]], "relaxed_in": "r²SCAN", "starting_structure": "a calculated one from the Alexandria database"}, "values": {"unscreened_plasma_energy_of_free_electrons_eV": 2.62, "least_unscreened_plasma_energy_over_polarisations_eV": 2.01, "polarisation_of_plasmon_and_onset": "in the direction in which the crystal conducts best", "lowest_plasmon_eV": null, "interband_onset_eV": null, "reflectance_percent": {"450 nm": 51, "550 nm": 53, "633 nm": 52, "650 nm": 52}, "permittivity_at_633_nm": {"ε1": 1.4, "ε2": 19}, "interband_ε2": {"0.5 eV": 34, "0.75 eV": 22, "1 eV": 24, "1.25 eV": 22, "1.5 eV": 21, "2 eV": 19, "3 eV": 10, "5 eV": 4.1}, "colour_CIELAB": {"L*": 78, "a*": -2, "b*": 1, "C*": 2}, "sunlight_absorbed_by_an_opaque_piece_percent": 48, "daylight_through_a_10_nm_film_percent": 25, "width_of_hyperbolic_range_eV": 0.0, "absorption_of_a_small_sphere_in_water_um2_per_um3": {"400 to 700 nm": 19, "700 to 1350 nm": 5.5}, "mean_interband_ε2_from_800_to_2500_nm": 24}, "ground_state": {"method": "r²SCAN", "program": "dft", "energy_above_hull_meV_per_atom": 72, "magnetic_order": "none"}, "notes_on_the_results": {"notes": ["The free electrons' plasma energy is 2.62 eV (2.9 along b, 2.8 at 19° from c and 2.0 at 62° from a). The plasmon is given for light polarised in the direction in which the crystal conducts best. That polarisation's ε₁ first rises through zero at 0.91 eV, but with an ε₂ of 22 that is too damped to count as a plasmon. That polarisation has no plasmon up to 24 eV.", "For light polarised in the direction in which the crystal conducts best, the ε₂ of the transitions between bands is already over 1 at 0.3 eV, the lowest energy that is looked at, so no onset is given.", "At 633 nm, by axis, ε is −1.7 + 19i at 17° from a, 1.8 + 19i at 26° from c and 4.0 + 19i along b. Depending on the polarisation, the reflectance runs from 49 to 54%, a contrast of 4 points by the unrounded values.", "The absorption of a small sphere of it in water has no strong, clear peak between 0.5 and 5 eV, but rises to 86 μm² per μm³ by 5 eV. The sphere's plasmon needs ε₁ near −3.5 and a small ε₂.", "From 5.39 eV to 8 eV, the highest that is looked at, ε₁ is negative for one polarisation and positive for another, and that is the widest of several such stretches. But to count as hyperbolic it has to be larger in size than ε₂ in both, and no such range is 0.05 eV wide. Within that stretch it comes nearest at 6.24 eV, where ε is −0.75 + 3.4i at 11° from c and 0.74 + 3.3i at 54° from a."]}, "run_times": {"this_property": ["r²SCAN single point with independent-particle optics (10 atoms, 256 k-points, 128-point k-mesh for the optics, 188 bands, k·p interpolation between the k-points): 53 s on 16 vCPUs (AMD EPYC)."]}}